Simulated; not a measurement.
{"material": "amorphous Si₀.₆B₀.₄O₁.₈ on 4H-SiC", "family": "amorphous insulators on GaN and silicon carbide", "design": {"channel": "4H-SiC", "host": "Si", "guest": "B", "share": 0.4, "nitrogen": 0}, "what": "one periodic stack of amorphous Si₀.₆B₀.₄O₁.₈ and 4H-SiC(0001), with two interfaces", "formula": "B16C120H24O84Si144", "method": "Quenched from the melt with the learned potential PET-MAD, and partly relaxed in r²SCAN with the channel's inner planes held. The barriers use this stack's line-up, HSE06 edges for the channel, and dielectric-dependent PBE0 edges for the vibrating glass. The channel is two mirrored halves, whose backs are capped with hydrogen and face each other across a gap.", "check_against_measurements": {"summary": "Barriers for holes were compared with 18 photoemission values from three groups, mostly of simple oxides on GaN. A change of insulator within one group's values was 0.63 eV off, against 1.03 eV for predicting no change, but among the metal oxides alone it was hardly better than predicting no change. Barriers for electrons failed the same check (1.6 eV off, no better than no change), and oxynitrides, the interface's own dipole and the other properties are unchecked.", "properties": {"barrier for holes": {"bar": "missed, with an error in a change of 0.63 eV, where 0.5 was allowed and predicting no change gives 1.03", "least_change_taken_as_resolved": "0.65 eV"}}, "failed": {"barrier for electrons": "an error in a change of 1.63 eV, against a bar of 0.50 and 1.60 for predicting no change"}}, "known_limit": "Against 12 measured cases on GaN and SiC, ten of this method's conduction edges were within about 0.8 eV, as often high as low. MgO's was about 3 eV too low, and that of an oxide of Al and Ti 1.5 eV too high. So a change in the barrier for electrons between insulators was no better than predicting none.", "caveats": ["By our own rule, a cell is partly crystallised if its cations' strongest Bragg peak is over half a perfect crystal's. Glassy ones have 0.15 to 0.4 of it, and some lie between.", "The hybrid's gaps of these glasses can miss those of real films by about 2 eV either way. Silica's is 9.9 eV against a measured 8.9 (Afanas'ev and Stesmans, 2000), and MgO's barriers on GaN are 2.3 eV for holes and 0.1 for electrons, against a measured 1.2 and 2.8 (Supardan and colleagues, 2019)."], "against_photoemission": "This very pair wasn't compared. In the check's SiO₂ on 4H-SiC, the insulator's conduction edge over the channel's valence edge is 0.13 eV above one group's measured value, and the barrier for holes is 0.88 eV above one group's measured value. This design may miss by another amount.", "quench_ps": 13.8, "partly_crystallised": false, "strongest_bragg_peak_of_the_cations": 0.209, "barriers_ev": {"electrons": 3.244, "holes": 4.013}, "r2scan_gap_at_one_k_point_ev": 3.134, "largest_force_left_ev_angstrom": 0.042, "structure_from_learned_potential": {"lattice_angstrom": [[9.228, 5.328, 0.0], [-9.228, 5.328, 0.0], [0.0, 0.0, 46.858]], "sites_fractional": [["Si", 0.0059, 0.5045, 0.5852], ["Si", 0.1607, 0.8375, 0.5867], ["Si", 0.9964, 0.0008, 0.5837], ["Si", 0.1662, 0.332, 0.5824], ["Si", 0.3264, 0.6631, 0.5849], ["Si", 0.3333, 0.1692, 0.5841], ["Si", 0.4971, 0.4998, 0.5836], ["Si", 0.668, 0.8373, 0.5856], ["Si", 0.4957, 0.0008, 0.5887], ["Si", 0.6667, 0.3353, 0.5853], ["Si", 0.8309, 0.6686, 0.5837], ["Si", 0.8335, 0.1659, 0.5847], ["C", 0.166, 0.673, 0.5716], ["C", 0.3317, 0.0004, 0.5732], ["C", 0.1651, 0.1646, 0.5703], ["C", 0.3316, 0.5012, 0.57], ["C", 0.4971, 0.8337, 0.5742], ["C", 0.5011, 0.3344, 0.5707], ["C", 0.6636, 0.6683, 0.5717], ["C", 0.8312, 0.0005, 0.57], ["C", 0.6639, 0.1653, 0.5732], ["C", 0.8356, 0.5014, 0.5724], ["C", 0.9979, 0.8351, 0.5711], ["C", 0.9991, 0.3346, 0.5716], ["Si", 0.1664, 0.6682, 0.5313], ["Si", 0.3332, 0.9997, 0.5319], ["Si", 0.1663, 0.166, 0.5305], ["Si", 0.3332, 0.5005, 0.5305], ["Si", 0.4995, 0.8339, 0.5322], ["Si", 0.5003, 0.3334, 0.5308], ["Si", 0.6659, 0.6673, 0.5311], ["Si", 0.8329, 0.9999, 0.5306], ["Si", 0.6654, 0.1657, 0.5319], ["Si", 0.8339, 0.5, 0.5314], ["Si", 0.0001, 0.8337, 0.531], ["Si", 0.9996, 0.3335, 0.5311], ["C", 0.1667, 0.5, 0.5178], ["C", 0.3333, 0.8333, 0.5178], ["C", 0.1667, 1.0, 0.5178], ["C", 0.3333, 0.3333, 0.5178], ["C", 0.5, 0.6667, 0.5178], ["C", 0.5, 0.1667, 0.5178], ["C", 0.6667, 0.5, 0.5178], ["C", 0.8333, 0.8333, 0.5178], ["C", 0.6667, 1.0, 0.5178], ["C", 0.8333, 0.3333, 0.5178], ["C", 0.0, 0.6667, 0.5178], ["C", 0.0, 0.1667, 0.5178], ["Si", 0.1667, 0.5, 0.4774], ["Si", 0.3333, 0.8333, 0.4774], ["Si", 0.1667, 1.0, 0.4774], ["Si", 0.3333, 0.3333, 0.4774], ["Si", 0.5, 0.6667, 0.4774], ["Si", 0.5, 0.1667, 0.4774], ["Si", 0.6667, 0.5, 0.4774], ["Si", 0.8333, 0.8333, 0.4774], ["Si", 0.6667, 1.0, 0.4774], ["Si", 0.8333, 0.3333, 0.4774], ["Si", 0.0, 0.6667, 0.4774], ["Si", 0.0, 0.1667, 0.4774], ["C", 0.1667, 0.6667, 0.4639], ["C", 0.3333, 0.0, 0.4639], ["C", 0.1667, 0.1667, 0.4639], ["C", 0.3333, 0.5, 0.4639], ["C", 0.5, 0.8333, 0.4639], ["C", 0.5, 0.3333, 0.4639], ["C", 0.6667, 0.6667, 0.4639], ["C", 0.8333, 0.0, 0.4639], ["C", 0.6667, 0.1667, 0.4639], ["C", 0.8333, 0.5, 0.4639], ["C", 0.0, 0.8333, 0.4639], ["C", 0.0, 0.3333, 0.4639], ["Si", 0.1667, 0.6667, 0.4236], ["Si", 0.3333, 0.0, 0.4236], ["Si", 0.1667, 0.1667, 0.4236], ["Si", 0.3333, 0.5, 0.4236], ["Si", 0.5, 0.8333, 0.4236], ["Si", 0.5, 0.3333, 0.4236], ["Si", 0.6667, 0.6667, 0.4236], ["Si", 0.8333, 0.0, 0.4236], ["Si", 0.6667, 0.1667, 0.4236], ["Si", 0.8333, 0.5, 0.4236], ["Si", 0.0, 0.8333, 0.4236], ["Si", 0.0, 0.3333, 0.4236], ["C", 1.0, 0.5, 0.4103], ["C", 0.1667, 0.8333, 0.4103], ["C", 0.0, 0.0, 0.4103], ["C", 0.1667, 0.3333, 0.4103], ["C", 0.3333, 0.6667, 0.4103], ["C", 0.3333, 0.1667, 0.4103], ["C", 0.5, 0.5, 0.4103], ["C", 0.6667, 0.8333, 0.4103], ["C", 0.5, 1.0, 0.4103], ["C", 0.6667, 0.3333, 0.4103], ["C", 0.8333, 0.6667, 0.4103], ["C", 0.8333, 0.1667, 0.4103], ["Si", 1.0, 0.5, 0.3699], ["Si", 0.1667, 0.8333, 0.3699], ["Si", 0.0, 0.0, 0.3699], ["Si", 0.1667, 0.3333, 0.3699], ["Si", 0.3333, 0.6667, 0.3699], ["Si", 0.3333, 0.1667, 0.3699], ["Si", 0.5, 0.5, 0.3699], ["Si", 0.6667, 0.8333, 0.3699], ["Si", 0.5, 1.0, 0.3699], ["Si", 0.6667, 0.3333, 0.3699], ["Si", 0.8333, 0.6667, 0.3699], ["Si", 0.8333, 0.1667, 0.3699], ["C", 0.1667, 0.6667, 0.3564], ["C", 0.3333, 0.0, 0.3564], ["C", 0.1667, 0.1667, 0.3564], ["C", 0.3333, 0.5, 0.3564], ["C", 0.5, 0.8333, 0.3564], ["C", 0.5, 0.3333, 0.3564], ["C", 0.6667, 0.6667, 0.3564], ["C", 0.8333, 0.0, 0.3564], ["C", 0.6667, 0.1667, 0.3564], ["C", 0.8333, 0.5, 0.3564], ["C", 0.0, 0.8333, 0.3564], ["C", 0.0, 0.3333, 0.3564], ["H", 0.1667, 0.6667, 0.3336], ["H", 0.3333, 0.0, 0.3336], ["H", 0.1667, 0.1667, 0.3336], ["H", 0.3333, 0.5, 0.3336], ["H", 0.5, 0.8333, 0.3336], ["H", 0.5, 0.3333, 0.3336], ["H", 0.6667, 0.6667, 0.3336], ["H", 0.8333, 0.0, 0.3336], ["H", 0.6667, 0.1667, 0.3336], ["H", 0.8333, 0.5, 0.3336], ["H", 0.0, 0.8333, 0.3336], ["H", 0.0, 0.3333, 0.3336], ["Si", 0.0019, 0.4989, 0.9998], ["Si", 0.1651, 0.8345, 0.002], ["Si", 0.0015, 0.9987, 0.0001], ["Si", 0.1672, 0.337, 0.9995], ["Si", 0.3339, 0.6778, 0.9985], ["Si", 0.3377, 0.1706, 0.0008], ["Si", 0.501, 0.505, 1.0], ["Si", 0.6682, 0.8352, 0.0009], ["Si", 0.5048, 0.0029, 0.0004], ["Si", 0.671, 0.3361, 0.9989], ["Si", 0.8374, 0.6706, 0.0006], ["Si", 0.8321, 0.1641, 0.0005], ["C", 0.1663, 0.6673, 0.0136], ["C", 0.3363, 0.0015, 0.0131], ["C", 0.1681, 0.1694, 0.0125], ["C", 0.3336, 0.5062, 0.0121], ["C", 0.5013, 0.8352, 0.0139], ["C", 0.5044, 0.3385, 0.013], ["C", 0.6688, 0.6686, 0.0131], ["C", 0.8361, 0.0005, 0.0139], ["C", 0.6686, 0.17, 0.0138], ["C", 0.8361, 0.5022, 0.0127], ["C", 0.0005, 0.8353, 0.0154], ["C", 0.9991, 0.3316, 0.0134], ["Si", 0.1666, 0.6664, 0.0538], ["Si", 0.3342, 0.0003, 0.0537], ["Si", 0.1665, 0.1671, 0.0534], ["Si", 0.3333, 0.5015, 0.0532], ["Si", 0.4998, 0.8333, 0.0539], ["Si", 0.5012, 0.3345, 0.0535], ["Si", 0.6671, 0.6671, 0.0537], ["Si", 0.834, 0.0001, 0.0539], ["Si", 0.667, 0.1675, 0.0538], ["Si", 0.8339, 0.5003, 0.0534], ["Si", 0.9997, 0.8336, 0.0546], ["Si", 0.9996, 0.3327, 0.0537], ["C", 0.1667, 0.5, 0.0671], ["C", 0.3333, 0.8333, 0.0671], ["C", 0.1667, 1.0, 0.0671], ["C", 0.3333, 0.3333, 0.0671], ["C", 0.5, 0.6667, 0.0671], ["C", 0.5, 0.1667, 0.0671], ["C", 0.6667, 0.5, 0.0671], ["C", 0.8333, 0.8333, 0.0671], ["C", 0.6667, 1.0, 0.0671], ["C", 0.8333, 0.3333, 0.0671], ["C", 0.0, 0.6667, 0.0671], ["C", 0.0, 0.1667, 0.0671], ["Si", 0.1667, 0.5, 0.1075], ["Si", 0.3333, 0.8333, 0.1075], ["Si", 0.1667, 1.0, 0.1075], ["Si", 0.3333, 0.3333, 0.1075], ["Si", 0.5, 0.6667, 0.1075], ["Si", 0.5, 0.1667, 0.1075], ["Si", 0.6667, 0.5, 0.1075], ["Si", 0.8333, 0.8333, 0.1075], ["Si", 0.6667, 1.0, 0.1075], ["Si", 0.8333, 0.3333, 0.1075], ["Si", 0.0, 0.6667, 0.1075], ["Si", 0.0, 0.1667, 0.1075], ["C", 0.1667, 0.6667, 0.1209], ["C", 0.3333, 0.0, 0.1209], ["C", 0.1667, 0.1667, 0.1209], ["C", 0.3333, 0.5, 0.1209], ["C", 0.5, 0.8333, 0.1209], ["C", 0.5, 0.3333, 0.1209], ["C", 0.6667, 0.6667, 0.1209], ["C", 0.8333, 0.0, 0.1209], ["C", 0.6667, 0.1667, 0.1209], ["C", 0.8333, 0.5, 0.1209], ["C", 0.0, 0.8333, 0.1209], ["C", 0.0, 0.3333, 0.1209], ["Si", 0.1667, 0.6667, 0.1612], ["Si", 0.3333, 0.0, 0.1612], ["Si", 0.1667, 0.1667, 0.1612], ["Si", 0.3333, 0.5, 0.1612], ["Si", 0.5, 0.8333, 0.1612], ["Si", 0.5, 0.3333, 0.1612], ["Si", 0.6667, 0.6667, 0.1612], ["Si", 0.8333, 0.0, 0.1612], ["Si", 0.6667, 0.1667, 0.1612], ["Si", 0.8333, 0.5, 0.1612], ["Si", 0.0, 0.8333, 0.1612], ["Si", 0.0, 0.3333, 0.1612], ["C", 1.0, 0.5, 0.1745], ["C", 0.1667, 0.8333, 0.1745], ["C", 0.0, 0.0, 0.1745], ["C", 0.1667, 0.3333, 0.1745], ["C", 0.3333, 0.6667, 0.1745], ["C", 0.3333, 0.1667, 0.1745], ["C", 0.5, 0.5, 0.1745], ["C", 0.6667, 0.8333, 0.1745], ["C", 0.5, 1.0, 0.1745], ["C", 0.6667, 0.3333, 0.1745], ["C", 0.8333, 0.6667, 0.1745], ["C", 0.8333, 0.1667, 0.1745], ["Si", 1.0, 0.5, 0.2149], ["Si", 0.1667, 0.8333, 0.2149], ["Si", 0.0, 0.0, 0.2149], ["Si", 0.1667, 0.3333, 0.2149], ["Si", 0.3333, 0.6667, 0.2149], ["Si", 0.3333, 0.1667, 0.2149], ["Si", 0.5, 0.5, 0.2149], ["Si", 0.6667, 0.8333, 0.2149], ["Si", 0.5, 1.0, 0.2149], ["Si", 0.6667, 0.3333, 0.2149], ["Si", 0.8333, 0.6667, 0.2149], ["Si", 0.8333, 0.1667, 0.2149], ["C", 0.1667, 0.6667, 0.2284], ["C", 0.3333, 0.0, 0.2284], ["C", 0.1667, 0.1667, 0.2284], ["C", 0.3333, 0.5, 0.2284], ["C", 0.5, 0.8333, 0.2284], ["C", 0.5, 0.3333, 0.2284], ["C", 0.6667, 0.6667, 0.2284], ["C", 0.8333, 0.0, 0.2284], ["C", 0.6667, 0.1667, 0.2284], ["C", 0.8333, 0.5, 0.2284], ["C", 0.0, 0.8333, 0.2284], ["C", 0.0, 0.3333, 0.2284], ["H", 0.1667, 0.6667, 0.2512], ["H", 0.3333, 0.0, 0.2512], ["H", 0.1667, 0.1667, 0.2512], ["H", 0.3333, 0.5, 0.2512], ["H", 0.5, 0.8333, 0.2512], ["H", 0.5, 0.3333, 0.2512], ["H", 0.6667, 0.6667, 0.2512], ["H", 0.8333, 0.0, 0.2512], ["H", 0.6667, 0.1667, 0.2512], ["H", 0.8333, 0.5, 0.2512], ["H", 0.0, 0.8333, 0.2512], ["H", 0.0, 0.3333, 0.2512], ["O", 0.536, 0.2151, 0.9251], ["Si", 0.6667, 0.9936, 0.9527], ["O", 0.3059, 0.3333, 0.7553], ["O", 0.9429, 0.2887, 0.6912], ["B", 0.672, 0.3047, 0.9356], ["Si", 0.2119, 0.2594, 0.7266], ["O", 0.4495, 0.6321, 0.7461], ["O", 0.7158, 0.7623, 0.7519], ["O", 0.9379, 0.3532, 0.7446], ["O", 0.0367, 0.5132, 0.62], ["O", 0.1075, 0.5023, 0.835], ["Si", 0.4566, 0.8929, 0.8381], ["O", 0.8486, 0.0072, 0.6673], ["B", 0.0648, 0.7802, 0.7281], ["B", 0.4837, 0.7541, 0.6802], ["O", 0.8451, 0.6549, 0.7852], ["O", 0.6665, 0.339, 0.6198], ["O", 0.205, 0.927, 0.873], ["O", 0.6827, 0.4159, 0.8016], ["O", 0.3488, 0.1796, 0.9668], ["Si", 0.7808, 0.1098, 0.8362], ["O", 0.0268, 0.8174, 0.9191], ["O", 0.7009, 0.8518, 0.872], ["O", 0.3309, 0.7165, 0.9643], ["O", 0.1456, 0.9842, 0.6633], ["Si", 0.9282, 0.2262, 0.7238], ["O", 0.9872, 0.3094, 0.9209], ["Si", 0.1952, 0.8962, 0.907], ["B", 0.7428, 0.3979, 0.6444], ["B", 0.7613, 0.5084, 0.7805], ["B", 0.5795, 0.6619, 0.7588], ["O", 0.9793, 0.9996, 0.6188], ["O", 0.8358, 0.4329, 0.7021], ["O", 0.8598, 0.8165, 0.8413], ["O", 0.6933, 0.8636, 0.6205], ["O", 0.8109, 0.1372, 0.9656], ["O", 0.2085, 0.5647, 0.926], ["Si", 0.4799, 0.9871, 0.6589], ["Si", 0.2803, 0.4653, 0.6776], ["B", 0.6727, 0.6185, 0.9032], ["O", 0.8272, 0.4953, 0.8431], ["O", 0.0008, 0.9742, 0.965], ["O", 0.5419, 0.5585, 0.7808], ["Si", 0.9567, 0.9571, 0.8214], ["Si", 0.3817, 0.1981, 0.9333], ["B", 0.7784, 0.7869, 0.8652], ["O", 0.6105, 0.832, 0.6945], ["O", 0.1251, 0.0059, 0.8266], ["O", 0.774, 0.6843, 0.8832], ["O", 0.6664, 0.5146, 0.9217], ["O", 0.7762, 0.0738, 0.7204], ["O", 0.2561, 0.1518, 0.7106], ["O", 0.1844, 0.3284, 0.6168], ["O", 0.0406, 0.175, 0.7338], ["Si", 0.373, 0.4936, 0.7691], ["Si", 0.8418, 0.0062, 0.6331], ["O", 0.6577, 0.9777, 0.919], ["O", 0.2972, 0.6343, 0.6194], ["Si", 0.0929, 0.4232, 0.9441], ["O", 0.3506, 0.2156, 0.8489], ["O", 0.1439, 0.8326, 0.9675], ["O", 0.7493, 0.5181, 0.6564], ["O", 0.5021, 0.5213, 0.9655], ["Si", 0.8961, 0.4753, 0.7344], ["Si", 0.0029, 0.8297, 0.9528], ["O", 0.2743, 0.8114, 0.9206], ["B", 0.2714, 0.7022, 0.937], ["Si", 0.3296, 0.3332, 0.6301], ["Si", 0.266, 0.0368, 0.8452], ["B", 0.4199, 0.3658, 0.8435], ["O", 0.1804, 0.8706, 0.7113], ["O", 0.4828, 0.0033, 0.6239], ["O", 0.228, 0.3979, 0.7087], ["O", 0.3439, 0.4434, 0.8405], ["O", 0.9466, 0.4016, 0.8788], ["O", 0.378, 0.3421, 0.9229], ["Si", 0.7241, 0.0004, 0.6893], ["Si", 0.868, 0.7919, 0.7661], ["O", 0.7832, 0.3379, 0.9178], ["O", 0.8445, 0.2761, 0.8268], ["O", 0.7632, 0.4557, 0.754], ["O", 0.6858, 0.3416, 0.9644], ["O", 0.8163, 0.3382, 0.656], ["O", 0.2663, 0.5022, 0.7922], ["B", 0.6937, 0.451, 0.8301], ["O", 0.3339, 0.1911, 0.6189], ["O", 0.0125, 0.4864, 0.9652], ["O", 0.5297, 0.0051, 0.9657], ["O", 0.1659, 0.4961, 0.66], ["O", 0.5498, 0.6323, 0.9096], ["O", 0.4854, 0.9022, 0.8727], ["O", 0.6662, 0.8516, 0.9661], ["O", 0.4735, 0.4783, 0.6182], ["B", 0.8679, 0.3566, 0.683], ["O", 0.8252, 0.6775, 0.6176], ["O", 0.2579, 0.0579, 0.9188], ["O", 0.5716, 0.4388, 0.8436], ["O", 0.3759, 0.7192, 0.83], ["O", 0.9094, 0.0756, 0.829], ["O", 0.4326, 0.6106, 0.6794], ["B", 0.8463, 0.6467, 0.6447], ["O", 0.1619, 0.3489, 0.9646], ["Si", 0.5098, 0.4982, 0.932], ["Si", 0.9349, 0.4251, 0.8453], ["B", 0.9002, 0.3453, 0.905], ["O", 0.966, 0.7453, 0.6589], ["O", 0.4124, 0.8161, 0.6669], ["B", 0.167, 0.5471, 0.6333], ["O", 0.6202, 0.9893, 0.8236], ["O", 0.3672, 0.9774, 0.8305], ["O", 0.9264, 0.9259, 0.7878], ["O", 0.8567, 0.6911, 0.9657], ["O", 0.6437, 0.0691, 0.671], ["O", 0.3128, 0.3443, 0.6634], ["O", 0.1459, 0.849, 0.6215], ["B", 0.0844, 0.8627, 0.6468], ["Si", 0.2736, 0.541, 0.8262], ["O", 0.7575, 0.1114, 0.8708], ["Si", 0.2439, 0.0173, 0.6918], ["Si", 0.6466, 0.9563, 0.8851], ["O", 0.3983, 0.0533, 0.6776], ["O", 0.0335, 0.6401, 0.7336], ["O", 0.8427, 0.1478, 0.6193], ["O", 0.9842, 0.8331, 0.7404]]}, "structure_after_r2scan": {"lattice_angstrom": [[9.228, 5.328, 0.0], [-9.228, 5.328, 0.0], [0.0, 0.0, 46.858]], "sites_fractional": [["Si", 0.0058, 0.5024, 0.5851], ["Si", 0.1611, 0.8349, 0.5862], ["Si", 0.9967, 0.9987, 0.5834], ["Si", 0.1661, 0.3304, 0.5822], ["Si", 0.3268, 0.6613, 0.5847], ["Si", 0.3329, 0.1673, 0.5839], ["Si", 0.4971, 0.4979, 0.5834], ["Si", 0.6678, 0.835, 0.5851], ["Si", 0.4962, 0.9986, 0.5881], ["Si", 0.6664, 0.3331, 0.5852], ["Si", 0.8306, 0.6662, 0.5838], ["Si", 0.8336, 0.1636, 0.5846], ["C", 0.1662, 0.671, 0.5715], ["C", 0.3318, 0.9989, 0.573], ["C", 0.1649, 0.1631, 0.5702], ["C", 0.3319, 0.4998, 0.5699], ["C", 0.4971, 0.8319, 0.5739], ["C", 0.5012, 0.3328, 0.5707], ["C", 0.6638, 0.6663, 0.5716], ["C", 0.8314, 0.9988, 0.5698], ["C", 0.6644, 0.1639, 0.5731], ["C", 0.8354, 0.4995, 0.5724], ["C", 0.9976, 0.8327, 0.5711], ["C", 0.9989, 0.3327, 0.5716], ["Si", 0.1665, 0.6679, 0.5313], ["Si", 0.3332, 0.9995, 0.5318], ["Si", 0.1662, 0.1656, 0.5305], ["Si", 0.3333, 0.5003, 0.5305], ["Si", 0.4994, 0.8333, 0.5321], ["Si", 0.5004, 0.3331, 0.5309], ["Si", 0.6658, 0.6668, 0.5311], ["Si", 0.8329, 0.9996, 0.5305], ["Si", 0.6657, 0.1654, 0.5319], ["Si", 0.8341, 0.4997, 0.5315], ["Si", 0.9999, 0.8333, 0.531], ["Si", 0.9995, 0.3331, 0.5311], ["C", 0.1667, 0.5, 0.5178], ["C", 0.3333, 0.8333, 0.5178], ["C", 0.1667, 1.0, 0.5178], ["C", 0.3333, 0.3333, 0.5178], ["C", 0.5, 0.6667, 0.5178], ["C", 0.5, 0.1667, 0.5178], ["C", 0.6667, 0.5, 0.5178], ["C", 0.8333, 0.8333, 0.5178], ["C", 0.6667, 1.0, 0.5178], ["C", 0.8333, 0.3333, 0.5178], ["C", 0.0, 0.6667, 0.5178], ["C", 0.0, 0.1667, 0.5178], ["Si", 0.1667, 0.5, 0.4774], ["Si", 0.3333, 0.8333, 0.4774], ["Si", 0.1667, 1.0, 0.4774], ["Si", 0.3333, 0.3333, 0.4774], ["Si", 0.5, 0.6667, 0.4774], ["Si", 0.5, 0.1667, 0.4774], ["Si", 0.6667, 0.5, 0.4774], ["Si", 0.8333, 0.8333, 0.4774], ["Si", 0.6667, 1.0, 0.4774], ["Si", 0.8333, 0.3333, 0.4774], ["Si", 0.0, 0.6667, 0.4774], ["Si", 0.0, 0.1667, 0.4774], ["C", 0.1667, 0.6667, 0.4639], ["C", 0.3333, 0.0, 0.4639], ["C", 0.1667, 0.1667, 0.4639], ["C", 0.3333, 0.5, 0.4639], ["C", 0.5, 0.8333, 0.4639], ["C", 0.5, 0.3333, 0.4639], ["C", 0.6667, 0.6667, 0.4639], ["C", 0.8333, 0.0, 0.4639], ["C", 0.6667, 0.1667, 0.4639], ["C", 0.8333, 0.5, 0.4639], ["C", 0.0, 0.8333, 0.4639], ["C", 0.0, 0.3333, 0.4639], ["Si", 0.1667, 0.6667, 0.4236], ["Si", 0.3333, 0.0, 0.4236], ["Si", 0.1667, 0.1667, 0.4236], ["Si", 0.3333, 0.5, 0.4236], ["Si", 0.5, 0.8333, 0.4236], ["Si", 0.5, 0.3333, 0.4236], ["Si", 0.6667, 0.6667, 0.4236], ["Si", 0.8333, 0.0, 0.4236], ["Si", 0.6667, 0.1667, 0.4236], ["Si", 0.8333, 0.5, 0.4236], ["Si", 0.0, 0.8333, 0.4236], ["Si", 0.0, 0.3333, 0.4236], ["C", 1.0, 0.5, 0.4103], ["C", 0.1667, 0.8333, 0.4103], ["C", 0.0, 0.0, 0.4103], ["C", 0.1667, 0.3333, 0.4103], ["C", 0.3333, 0.6667, 0.4103], ["C", 0.3333, 0.1667, 0.4103], ["C", 0.5, 0.5, 0.4103], ["C", 0.6667, 0.8333, 0.4103], ["C", 0.5, 1.0, 0.4103], ["C", 0.6667, 0.3333, 0.4103], ["C", 0.8333, 0.6667, 0.4103], ["C", 0.8333, 0.1667, 0.4103], ["Si", 1.0, 0.5, 0.3699], ["Si", 0.1667, 0.8333, 0.3699], ["Si", 0.0, 0.0, 0.3699], ["Si", 0.1667, 0.3333, 0.3699], ["Si", 0.3333, 0.6667, 0.3699], ["Si", 0.3333, 0.1667, 0.3699], ["Si", 0.5, 0.5, 0.3699], ["Si", 0.6667, 0.8333, 0.3699], ["Si", 0.5, 1.0, 0.3699], ["Si", 0.6667, 0.3333, 0.3699], ["Si", 0.8333, 0.6667, 0.3699], ["Si", 0.8333, 0.1667, 0.3699], ["C", 0.1667, 0.6667, 0.3564], ["C", 0.3333, 0.0, 0.3564], ["C", 0.1667, 0.1667, 0.3564], ["C", 0.3333, 0.5, 0.3564], ["C", 0.5, 0.8333, 0.3564], ["C", 0.5, 0.3333, 0.3564], ["C", 0.6667, 0.6667, 0.3564], ["C", 0.8333, 0.0, 0.3564], ["C", 0.6667, 0.1667, 0.3564], ["C", 0.8333, 0.5, 0.3564], ["C", 0.0, 0.8333, 0.3564], ["C", 0.0, 0.3333, 0.3564], ["H", 0.1667, 0.6667, 0.3336], ["H", 0.3333, 0.0, 0.3336], ["H", 0.1667, 0.1667, 0.3336], ["H", 0.3333, 0.5, 0.3336], ["H", 0.5, 0.8333, 0.3336], ["H", 0.5, 0.3333, 0.3336], ["H", 0.6667, 0.6667, 0.3336], ["H", 0.8333, 0.0, 0.3336], ["H", 0.6667, 0.1667, 0.3336], ["H", 0.8333, 0.5, 0.3336], ["H", 0.0, 0.8333, 0.3336], ["H", 0.0, 0.3333, 0.3336], ["Si", 0.0017, 0.4977, 0.9999], ["Si", 0.1648, 0.8332, 0.0019], ["Si", 0.0005, 0.9971, 1.0], ["Si", 0.1661, 0.3347, 0.9998], ["Si", 0.3332, 0.6753, 0.9989], ["Si", 0.3365, 0.1683, 0.0006], ["Si", 0.4992, 0.5029, 0.0], ["Si", 0.6672, 0.8335, 0.001], ["Si", 0.5037, 0.001, 0.0005], ["Si", 0.6709, 0.3344, 0.9987], ["Si", 0.8364, 0.6687, 0.0005], ["Si", 0.8312, 0.1628, 0.0007], ["C", 0.1657, 0.6663, 0.0136], ["C", 0.3355, 0.0002, 0.0131], ["C", 0.1676, 0.1676, 0.0124], ["C", 0.3326, 0.5041, 0.0123], ["C", 0.5005, 0.8336, 0.014], ["C", 0.5035, 0.3368, 0.0126], ["C", 0.6677, 0.6667, 0.0129], ["C", 0.8356, 0.9992, 0.0138], ["C", 0.6676, 0.1687, 0.0138], ["C", 0.8356, 0.5008, 0.0125], ["C", 0.9999, 0.8339, 0.0153], ["C", 0.9984, 0.3304, 0.0135], ["Si", 0.1664, 0.6662, 0.0537], ["Si", 0.3341, 0.9999, 0.0537], ["Si", 0.1663, 0.1667, 0.0533], ["Si", 0.333, 0.5012, 0.0532], ["Si", 0.4996, 0.833, 0.0539], ["Si", 0.5011, 0.3342, 0.0533], ["Si", 0.6669, 0.6667, 0.0536], ["Si", 0.8341, 0.9998, 0.0539], ["Si", 0.6668, 0.1673, 0.0537], ["Si", 0.8338, 0.5, 0.0533], ["Si", 0.9996, 0.8333, 0.0544], ["Si", 0.9992, 0.3324, 0.0537], ["C", 0.1667, 0.5, 0.0671], ["C", 0.3333, 0.8333, 0.0671], ["C", 0.1667, 1.0, 0.0671], ["C", 0.3333, 0.3333, 0.0671], ["C", 0.5, 0.6667, 0.0671], ["C", 0.5, 0.1667, 0.0671], ["C", 0.6667, 0.5, 0.0671], ["C", 0.8333, 0.8333, 0.0671], ["C", 0.6667, 1.0, 0.0671], ["C", 0.8333, 0.3333, 0.0671], ["C", 0.0, 0.6667, 0.0671], ["C", 0.0, 0.1667, 0.0671], ["Si", 0.1667, 0.5, 0.1075], ["Si", 0.3333, 0.8333, 0.1075], ["Si", 0.1667, 1.0, 0.1075], ["Si", 0.3333, 0.3333, 0.1075], ["Si", 0.5, 0.6667, 0.1075], ["Si", 0.5, 0.1667, 0.1075], ["Si", 0.6667, 0.5, 0.1075], ["Si", 0.8333, 0.8333, 0.1075], ["Si", 0.6667, 1.0, 0.1075], ["Si", 0.8333, 0.3333, 0.1075], ["Si", 0.0, 0.6667, 0.1075], ["Si", 0.0, 0.1667, 0.1075], ["C", 0.1667, 0.6667, 0.1209], ["C", 0.3333, 0.0, 0.1209], ["C", 0.1667, 0.1667, 0.1209], ["C", 0.3333, 0.5, 0.1209], ["C", 0.5, 0.8333, 0.1209], ["C", 0.5, 0.3333, 0.1209], ["C", 0.6667, 0.6667, 0.1209], ["C", 0.8333, 0.0, 0.1209], ["C", 0.6667, 0.1667, 0.1209], ["C", 0.8333, 0.5, 0.1209], ["C", 0.0, 0.8333, 0.1209], ["C", 0.0, 0.3333, 0.1209], ["Si", 0.1667, 0.6667, 0.1612], ["Si", 0.3333, 0.0, 0.1612], ["Si", 0.1667, 0.1667, 0.1612], ["Si", 0.3333, 0.5, 0.1612], ["Si", 0.5, 0.8333, 0.1612], ["Si", 0.5, 0.3333, 0.1612], ["Si", 0.6667, 0.6667, 0.1612], ["Si", 0.8333, 0.0, 0.1612], ["Si", 0.6667, 0.1667, 0.1612], ["Si", 0.8333, 0.5, 0.1612], ["Si", 0.0, 0.8333, 0.1612], ["Si", 0.0, 0.3333, 0.1612], ["C", 1.0, 0.5, 0.1745], ["C", 0.1667, 0.8333, 0.1745], ["C", 0.0, 0.0, 0.1745], ["C", 0.1667, 0.3333, 0.1745], ["C", 0.3333, 0.6667, 0.1745], ["C", 0.3333, 0.1667, 0.1745], ["C", 0.5, 0.5, 0.1745], ["C", 0.6667, 0.8333, 0.1745], ["C", 0.5, 1.0, 0.1745], ["C", 0.6667, 0.3333, 0.1745], ["C", 0.8333, 0.6667, 0.1745], ["C", 0.8333, 0.1667, 0.1745], ["Si", 1.0, 0.5, 0.2149], ["Si", 0.1667, 0.8333, 0.2149], ["Si", 0.0, 0.0, 0.2149], ["Si", 0.1667, 0.3333, 0.2149], ["Si", 0.3333, 0.6667, 0.2149], ["Si", 0.3333, 0.1667, 0.2149], ["Si", 0.5, 0.5, 0.2149], ["Si", 0.6667, 0.8333, 0.2149], ["Si", 0.5, 1.0, 0.2149], ["Si", 0.6667, 0.3333, 0.2149], ["Si", 0.8333, 0.6667, 0.2149], ["Si", 0.8333, 0.1667, 0.2149], ["C", 0.1667, 0.6667, 0.2284], ["C", 0.3333, 0.0, 0.2284], ["C", 0.1667, 0.1667, 0.2284], ["C", 0.3333, 0.5, 0.2284], ["C", 0.5, 0.8333, 0.2284], ["C", 0.5, 0.3333, 0.2284], ["C", 0.6667, 0.6667, 0.2284], ["C", 0.8333, 0.0, 0.2284], ["C", 0.6667, 0.1667, 0.2284], ["C", 0.8333, 0.5, 0.2284], ["C", 0.0, 0.8333, 0.2284], ["C", 0.0, 0.3333, 0.2284], ["H", 0.1667, 0.6667, 0.2512], ["H", 0.3333, 0.0, 0.2512], ["H", 0.1667, 0.1667, 0.2512], ["H", 0.3333, 0.5, 0.2512], ["H", 0.5, 0.8333, 0.2512], ["H", 0.5, 0.3333, 0.2512], ["H", 0.6667, 0.6667, 0.2512], ["H", 0.8333, 0.0, 0.2512], ["H", 0.6667, 0.1667, 0.2512], ["H", 0.8333, 0.5, 0.2512], ["H", 0.0, 0.8333, 0.2512], ["H", 0.0, 0.3333, 0.2512], ["O", 0.5367, 0.2112, 0.9254], ["Si", 0.6666, 0.9917, 0.953], ["O", 0.3078, 0.3199, 0.7542], ["O", 0.9446, 0.2756, 0.6894], ["B", 0.6736, 0.3036, 0.9354], ["Si", 0.2146, 0.2498, 0.7253], ["O", 0.456, 0.6197, 0.7463], ["O", 0.7228, 0.7467, 0.7516], ["O", 0.9528, 0.3471, 0.7429], ["O", 0.0366, 0.5103, 0.6199], ["O", 0.1172, 0.484, 0.8352], ["Si", 0.4666, 0.8732, 0.8385], ["O", 0.8479, 0.9974, 0.6668], ["B", 0.0774, 0.7739, 0.7284], ["B", 0.483, 0.7487, 0.6805], ["O", 0.8506, 0.6386, 0.7849], ["O", 0.665, 0.3353, 0.6198], ["O", 0.2083, 0.9109, 0.8731], ["O", 0.6911, 0.3963, 0.7995], ["O", 0.3458, 0.1715, 0.9665], ["Si", 0.79, 0.094, 0.8362], ["O", 0.0267, 0.8139, 0.9191], ["O", 0.7321, 0.853, 0.8762], ["O", 0.331, 0.7116, 0.9646], ["O", 0.1467, 0.9771, 0.663], ["Si", 0.9338, 0.2163, 0.7222], ["O", 0.9849, 0.3044, 0.9215], ["Si", 0.1949, 0.8869, 0.9072], ["B", 0.7421, 0.391, 0.6444], ["B", 0.7706, 0.493, 0.779], ["B", 0.5866, 0.6455, 0.7583], ["O", 0.9797, 0.9953, 0.6185], ["O", 0.8623, 0.4401, 0.7005], ["O", 0.8678, 0.7998, 0.8422], ["O", 0.693, 0.8595, 0.62], ["O", 0.8097, 0.1353, 0.9658], ["O", 0.2112, 0.5572, 0.9264], ["Si", 0.4825, 0.9809, 0.658], ["Si", 0.2789, 0.4604, 0.6775], ["B", 0.6675, 0.5997, 0.9029], ["O", 0.8362, 0.479, 0.8408], ["O", 0.9999, 0.9717, 0.9649], ["O", 0.549, 0.5377, 0.7794], ["Si", 0.9642, 0.9394, 0.822], ["Si", 0.3807, 0.1905, 0.9331], ["B", 0.7889, 0.7722, 0.8664], ["O", 0.61, 0.8263, 0.6947], ["O", 0.1329, 0.9859, 0.826], ["O", 0.7661, 0.6548, 0.8822], ["O", 0.6606, 0.5019, 0.9231], ["O", 0.7783, 0.0677, 0.7199], ["O", 0.2639, 0.147, 0.7093], ["O", 0.1844, 0.3275, 0.6168], ["O", 0.0425, 0.1592, 0.7317], ["Si", 0.38, 0.4786, 0.7686], ["Si", 0.8416, 0.0008, 0.6326], ["O", 0.6619, 0.9776, 0.9193], ["O", 0.2969, 0.632, 0.6192], ["Si", 0.0915, 0.418, 0.9446], ["O", 0.3579, 0.1956, 0.8485], ["O", 0.1435, 0.831, 0.9675], ["O", 0.7513, 0.5115, 0.6568], ["O", 0.4957, 0.5175, 0.9653], ["Si", 0.9153, 0.4725, 0.7332], ["Si", 0.0024, 0.8275, 0.9529], ["O", 0.2728, 0.8022, 0.9209], ["B", 0.2718, 0.6946, 0.9375], ["Si", 0.329, 0.331, 0.6298], ["Si", 0.2731, 0.0174, 0.8451], ["B", 0.4283, 0.3452, 0.8427], ["O", 0.1882, 0.8657, 0.7108], ["O", 0.4844, 0.9981, 0.6233], ["O", 0.226, 0.3893, 0.7085], ["O", 0.353, 0.4237, 0.8403], ["O", 0.9488, 0.39, 0.8783], ["O", 0.3737, 0.3331, 0.9228], ["Si", 0.7254, 0.9931, 0.6888], ["Si", 0.8745, 0.7769, 0.7662], ["O", 0.7827, 0.3359, 0.9167], ["O", 0.8555, 0.2594, 0.826], ["O", 0.7785, 0.4478, 0.7521], ["O", 0.6892, 0.3397, 0.9642], ["O", 0.8146, 0.3285, 0.6554], ["O", 0.2762, 0.4859, 0.7925], ["B", 0.7019, 0.4312, 0.828], ["O", 0.3324, 0.1887, 0.6187], ["O", 0.0143, 0.4852, 0.9652], ["O", 0.5288, 0.002, 0.9657], ["O", 0.1666, 0.4943, 0.66], ["O", 0.5468, 0.6188, 0.9085], ["O", 0.4979, 0.8799, 0.8728], ["O", 0.6651, 0.8491, 0.9662], ["O", 0.4727, 0.4759, 0.6181], ["B", 0.8769, 0.3515, 0.6815], ["O", 0.8213, 0.6698, 0.6179], ["O", 0.2613, 0.0511, 0.9177], ["O", 0.579, 0.4161, 0.8415], ["O", 0.3865, 0.7002, 0.8301], ["O", 0.9191, 0.0589, 0.8302], ["O", 0.4303, 0.6049, 0.6806], ["B", 0.8462, 0.6399, 0.6447], ["O", 0.1592, 0.3429, 0.9648], ["Si", 0.5038, 0.4895, 0.9322], ["Si", 0.9431, 0.4088, 0.8445], ["B", 0.9002, 0.3401, 0.9049], ["O", 0.9674, 0.7388, 0.6584], ["O", 0.4139, 0.8104, 0.6664], ["B", 0.1672, 0.5449, 0.6331], ["O", 0.6299, 0.9702, 0.8237], ["O", 0.3746, 0.9557, 0.8312], ["O", 0.9285, 0.9076, 0.7886], ["O", 0.8563, 0.6887, 0.9656], ["O", 0.6455, 0.0616, 0.6704], ["O", 0.3129, 0.3413, 0.6632], ["O", 0.147, 0.8433, 0.6211], ["B", 0.0857, 0.856, 0.6463], ["Si", 0.283, 0.5222, 0.8265], ["O", 0.7629, 0.101, 0.8704], ["Si", 0.248, 0.0105, 0.6909], ["Si", 0.6599, 0.9473, 0.8859], ["O", 0.4016, 0.048, 0.6765], ["O", 0.0536, 0.6364, 0.7341], ["O", 0.8431, 0.143, 0.6191], ["O", 0.9927, 0.8214, 0.7409]]}, "definitions": "The barrier for holes is the channel's valence edge less the insulator's, and that for electrons is the insulator's conduction edge less the channel's. By our own rule, the glass's valence edge passes over one filled level for every 20 anions, which in oxides usually puts it 0.2 to 0.7 eV under the highest, and with nitrogen can put it further. Its conduction edge passes over up to as many empty levels that are spread over fewer than ten atoms.", "run_times": ["r²SCAN and HSE06 on the channel's crystal (8 atoms): 8 s on 16 vCPUs (Intel Xeon).", "melt, quench and vibrations of the glass with PET-MAD, 6 runs (126 atoms): 2,717 to 3,313 s each on 4 vCPUs (AMD EPYC).", "r²SCAN relaxation of the glass in the DFT code, 6 runs (126 atoms): 132 to 753 s each on 16 vCPUs (AMD EPYC, Intel Xeon).", "levels of the glass in the DFT code, once with HSE06 and twice with dielectric-dependent PBE0, 6 runs (126 atoms): 256 to 640 s each on 16 vCPUs (AMD EPYC, Intel Xeon).", "melt and quench of the insulator on the channel with PET-MAD, 10 runs (292 atoms): 776 to 1,796 s each on 16 vCPUs (AMD EPYC, Intel Xeon).", "r²SCAN relaxation of the stack in the DFT code, 10 runs (388 atoms): 142 to 260 s each on 16 vCPUs (AMD EPYC, Intel Xeon)."]}